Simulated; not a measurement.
{"title": "A matched pair for the selective deposition of HfO₂: HfCl₄, with aniline as the inhibitor, on oxidised Mo and on SiO₂", "precursor": "HfCl₄ [hafnium tetrachloride]", "inhibitor": "aniline", "co-reactant": "H₂O [water]", "series": ["Selective deposition: HfCl₄ [hafnium tetrachloride], after aniline, on two surfaces. The first is each member in turn, and the second is amorphous SiO₂ with 4.1 OH per nm²", "Selective deposition: HfCl₄ [hafnium tetrachloride], after each inhibitor, on two surfaces. The first is amorphous MoO₃ with 4.1 OH per nm² (a model of molybdenum's native oxide), and the second is amorphous SiO₂ with 4.1 OH per nm²"], "method": "Plane-wave PAW DFT, on periodic slabs. Learned potentials quenched any glass and proposed the poses and paths, and r²SCAN+rVV10 refined the lowest, so it gives the structures, bond lengths and charges. The other functionals' energies are single points on those structures, with hybrids only where the slab has a gap. A lower pose or path may exist, and only a few sorts of first reaction were searched. On a layer those were up to three sorts at what is left of the surface, and one attack on the inhibitor.", "known_errors": "Such calculations failed our test of whether they predict a measured selectivity. A kinetic rule, which we fixed beforehand, turned their energies into a call of growth on one surface, on the other, or with no selectivity. It was right for 22 of 50 published cases (44%), where always saying “no selectivity” is right for 25. Of the 25 selective cases it got 6 and had 3 backwards, and it called 9 of the other 25 selective. Where all the functionals agreed it was right for 19 of 38. On 24 further cases it got 11, as does that same guess. This tests the slabs, the energies and that rule together, and says nothing of any one energy's accuracy. The simpler comparisons of rates that are given here weren't tested themselves, and neither they nor the methods' agreement should be read as a forecast of whether or where a film grows. Each surface is one small, ideal patch, which is taken to stay as it is. A rate is that of the most reactive site that was found, however scarce, so a face with few such sites can seem as reactive as one with many. Steps, grain boundaries, dirt, later reactions, the precursor's decomposition in the gas and the growth of nuclei are left out, so a ratio of first steps' rates isn't a film's selectivity. This method's transition states missed our check against measurements: r²SCAN+rVV10 put 18 of 19, mostly of small molecules on silicon and metals, lower against the gas than experiments do, and was off by 0.38 eV on average (76% of their mean size, or 3.7 decades in a rate at 250 °C), and rev-vdW-DF2 by 0.30 eV (59%). A second check judged r²SCAN+rVV10's mean errors by pass marks that we fixed beforehand. Its measurements are mostly of small molecules, and its desorptions mostly of weakly bound ones, near 200 K. The 55 free-energy barriers to desorption from metals were 22% off, mostly too high, which passes, but is no better than guessing one value for all (rev-vdW-DF2 was 30% off, mostly too low, and misses). Without Au and Ag r²SCAN+rVV10's error is 32%, which would miss. The 31 on bare oxides and graphite were 18% off, which passes (rev-vdW-DF2 was 29% off, and misses). The 20 prefactors of desorption were 1.5 decades off, mostly too high, which only just passes, but is no better than guessing one value for all. The 16 free-energy barriers to a first reaction on metals were 26% off, mostly too low, which misses (rev-vdW-DF2 was 26% off, mostly too low, and misses). The 14 free-energy barriers to a layer's decomposition on metals were 51% off, mostly too high, which misses, and is no better than guessing one value for all (rev-vdW-DF2 was 50% off, and misses). The worst was four times too high, in a perfect layer that left its fragments no free site, and 3 more layers gave no value. The 10 chances that a precursor reacts at a collision were 4.2 decades off, too high in 8, which misses, and is no better than guessing one value for all (rev-vdW-DF2 was 4.0 decades off, too high in 8, and misses). About half of those references are our estimates from the dose that saturates a face, whereas the calculation is for its best site. The 12 chances that H₂ or CH₄ reacts at a collision with a metal were 1.6 decades off, too high in 12, which passes (rev-vdW-DF2 was 1.0 decades off, too high in 10, and passes). The 43 full layers' densities were 27% off, which misses. On metals the outcome was right for 42 of 43 molecules that react on heating, and 18 of 27 that leave whole, which misses. Another 5 of its slowest cases hadn't ended. No rate was checked for a precursor of Mo, Ru or Hf, on a native oxide, or for any precursor on a layer. The SiO₂ slab isn't in its lowest form. The values here count from the slab as it was prepared, unless they say otherwise.", "definitions": "Energies are electronic ones, in eV, with no zero-point term. A binding energy, a top and a reaction energy count from the surface and the molecule apart, and are negative where they lie lower. A reaction's top is its highest saddle, or what stands in for one, and its products may lie higher still. Its barrier is that top above the whole molecule's bound state, as it's given. No barrier was searched between that state and the gas or a path's start, so the desorption barrier is taken as the binding's size. A reaction's values are those of the site where its path was followed, and its product may lie lower at another. A table of the fastest reaction's rates takes each method's own fastest at each temperature. But on a layer each reaction's way in from the gas was followed too, and gives the top where it's the harder step. A layer's loss counts from the intact layer, with any co-reactant apart. It's that of one of the better-held molecules, so a weaker one may go sooner, and the last ones later. A method that has no value for it is given r²SCAN+rVV10's in the fates. Those and the uptakes are a freshly dosed layer's, before any co-reactant. A star marks what is bound to the surface, and ·H a molecule or ligand that has taken up a hydrogen.", "rates": {"about": "Rates are by transition-state theory, from each named method's energies on r²SCAN+rVV10's structures, with a value for each temperature. The spread is the range of the methods' logarithms. rev-vdW-DF2 and optB88-vdW are close kin, so their agreement shows little. Gases are ideal, with their translation, rigid rotation, symmetry number and spin. Calculated vibrations are r²SCAN+rVV10's harmonic ones, of the whole molecule and of the surface's light atoms that it engages. A small imaginary one counts as real, and any under 50 cm⁻¹ is raised to that. Vibrations from the clean face are r²SCAN+rVV10's harmonic ones for the same sort of state without the inhibitor, so they leave out any entropy that crowding takes. Estimated vibrations come from a rule of ours, which turns a gas's rigid motions into soft vibrations and is fitted to calculated ones, so their prefactors are only typical ones. On 919 calculated states, most of them outside that fit, it misses the free energy's thermal part by 12% on average (about 13-fold in a rate at 280 °C), and by far more with bulky ligands, so it's shifted to match a like calculated state where there is one. Every site is taken to cover 0.2 nm², to match the calculated one, to ignore its neighbours and to trap each molecule that strikes it while it's empty. Desorption follows from that by detailed balance. “At once” marks a constant over kT/h, about 10¹³ s⁻¹, where this theory fails and no spread is given. A reaction's rate is how fast an unreacted site is converted for good, if that were its only reaction. A product can fall back until its by-product leaves, or until a further step uses it up, which is assumed to take a second. Only the time that a site spends unreacted is counted, so a rate can exceed that step's. A reaction with no barrier, whose product lies below the bound molecule, is taken straight from the gas, with no wait as that molecule, so its rate is an upper limit. A layer's group that leaves as a molecule counts as lost only once it's in the gas. The rate includes the wait for a molecule, so it can't exceed the collisions, and methods that all reach that limit may still differ on the barrier. Tunnelling, other conformers and a weakly bound molecule's free gliding are left out, so the spread isn't the whole error. These are single steps on an ideal face, and not rates of growth.", "celsius": [150, 250, 350], "pressures_Pa": {"precursor": 10, "inhibitor": 100, "co-reactant": 100}}, "surfaces": {"oxidised Mo": {"is": "amorphous MoO₃ with 4.1 OH per nm² (a model of molybdenum's native oxide)", "note": "This is one patch of 1.5 nm² of one glass, whose sites differ from each other and from other patches'. It has a hollow about 5 Å deep. All of its Mo is Mo(VI), where a real native oxide has lower oxides and the metal beneath it, which can take or give electrons.", "slab's_band_edges_from_the_vacuum_eV": {"r²SCAN+rVV10": {"highest_filled": -8.36, "lowest_empty": -6.07}, "HSE06-D3(BJ)": {"highest_filled": -9.15, "lowest_empty": -5.84}}}, "SiO₂": {"is": "amorphous SiO₂ with 4.1 OH per nm²", "note": "This is one patch of 1.5 nm² of one glass, whose sites differ from each other and from other patches'. It has strained small rings, and hollows about 5 Å deep.", "slab's_band_edges_from_the_vacuum_eV": {"r²SCAN+rVV10": {"highest_filled": -8.15, "lowest_empty": -1.93}, "HSE06-D3(BJ)": {"highest_filled": -9.09, "lowest_empty": -1.75}}}}, "precursor_on_the_clean_surfaces": {"oxidised Mo": {"doubts": ["Some of these results are doubtful; see the notes after them."], "whole_molecule": {"held_by": "2 bonds between its Hf and the face's O, 1 bond between its Cl and the face's Mo and 2 hydrogen bonds between its Cl and the face's H", "shortest_distances_Å": {"its Hf to the face's O": 2.16, "its Cl to the face's Mo": 2.8, "its Cl to the face's H": 2.08}, "its_most_stretched_bond": "Hf–Cl, by 14%", "bader_charge_of_the_bound_molecule_e": 0.04, "binding_energy_eV": {"r²SCAN+rVV10": -1.42, "rev-vdW-DF2": -1.02, "optB88-vdW": -1.31, "HSE06-D3(BJ)": -1.11, "ωB97M-V": -1.25, "spread": "0.40 eV (28%)"}, "vibrations": "calculated", "desorption": {"log10_prefactor_per_second_at_250_C": 17.4, "log10_rate_constant_per_second": {"r²SCAN+rVV10": [1.6, 4.7, 6.7], "rev-vdW-DF2": [6.3, 8.4, 9.9], "optB88-vdW": [2.9, 5.7, 7.6], "HSE06-D3(BJ)": [5.3, 7.7, 9.2], "ωB97M-V": [3.6, 6.3, 8.1], "spread": [4.7, 3.7, 3.2]}}}, "fastest_reaction_by_r²SCAN+rVV10_at_250_C": {"equation": "O–H* + HfCl₄ → O–HfCl₃* + HCl", "sort": "exchange of its Cl with the face's O–H", "lengths_at_its_top_Å": {"O–H, parting": 1.4, "H–Cl, forming": 1.42, "Hf–O, forming": 2.15}, "desorption_barrier_of_the_by_product_eV": {"r²SCAN+rVV10": 0.61, "rev-vdW-DF2": 0.5, "optB88-vdW": 0.6, "HSE06-D3(BJ)": 0.55, "ωB97M-V": 0.54, "spread": "0.11 eV (18%)"}, "vibrations": "calculated", "log10_prefactor_per_second_at_250_C": 12.7}, "other_reactions": [{"equation": "HfCl₄ → HfCl₃* + Cl*", "doubts": ["Some of these results are doubtful; see the notes after them."], "r²SCAN+rVV10": {"reaction_energy_eV": -1.01}, "notes_on_the_results": {"doubts": ["Its top is a constrained structure, and no saddle.", "At 250 °C its product mostly falls back."]}}], "notes_on_the_results": {"doubts": ["The face has rearranged under the bound molecule, in that 1 of its Mo–O and 1 of its O–H bonds parted. The binding includes that, and no barrier to it was searched for.", "D3's coefficients for Mo switch near these structures, by a step of about 0.18 eV for each such atom, so HSE06-D3(BJ)'s values are less sure."]}}, "SiO₂": {"cell": "1.45 nm², 101 atoms before the gas, 1×1 k-points and 540 eV", "whole_molecule": {"held_by": "2 bonds between its Hf and the face's O and 2 hydrogen bonds between its Cl and the face's H", "shortest_distances_Å": {"its Hf to the face's O": 2.32, "its Cl to the face's H": 2.36}, "its_most_stretched_bond": "Hf–Cl, by 6%", "bader_charge_of_the_bound_molecule_e": -0.04, "binding_energy_eV": {"r²SCAN+rVV10": -1.32, "rev-vdW-DF2": -1.03, "optB88-vdW": -1.28, "HSE06-D3(BJ)": -1.36, "ωB97M-V": -1.44, "spread": "0.41 eV (31%)"}, "vibrations": "calculated", "desorption": {"log10_prefactor_per_second_at_250_C": 17.4, "log10_rate_constant_per_second": {"r²SCAN+rVV10": [3.0, 5.7, 7.6], "rev-vdW-DF2": [6.4, 8.5, 9.9], "optB88-vdW": [3.5, 6.2, 8.0], "HSE06-D3(BJ)": [2.5, 5.4, 7.3], "ωB97M-V": [1.6, 4.6, 6.7], "spread": [4.8, 3.9, 3.2]}}}, "fastest_reaction_by_r²SCAN+rVV10_at_250_C": {"equation": "O–H* + HfCl₄ → O–HfCl₃* + HCl", "sort": "exchange of its Cl with the face's O–H", "lengths_at_its_top_Å": {"O–H, parting": 1.39, "H–Cl, forming": 1.43, "Hf–O, forming": 2.1}, "desorption_barrier_of_the_by_product_eV": {"r²SCAN+rVV10": 0.5, "rev-vdW-DF2": 0.4, "optB88-vdW": 0.49, "HSE06-D3(BJ)": 0.43, "ωB97M-V": 0.49, "spread": "0.10 eV (20%)"}, "vibrations": "calculated", "log10_prefactor_per_second_at_250_C": 12.5}}}, "inhibitor_on_the_clean_surfaces": {"oxidised Mo": {"doubts": ["Some of these results are doubtful; see the notes after them."], "whole_molecule": {"held_by": "its charge, as an ion, with 3 hydrogen bonds between its H and the face's O", "shortest_distances_Å": {"its H to the face's O": 1.95}, "bader_charge_of_the_bound_molecule_e": 0.94, "binding_energy_eV": {"r²SCAN+rVV10": -1.13, "rev-vdW-DF2": -0.85, "optB88-vdW": -1.13, "HSE06-D3(BJ)": -1.36, "spread": "0.51 eV (45%)"}, "vibrations": "calculated", "desorption": {"log10_prefactor_per_second_at_250_C": 16.6, "log10_rate_constant_per_second": {"r²SCAN+rVV10": [4.3, 6.7, 8.3], "rev-vdW-DF2": [7.7, 9.4, 10.5], "optB88-vdW": [4.4, 6.7, 8.3], "HSE06-D3(BJ)": [1.6, 4.5, 6.4], "spread": [6.1, 4.9, 4.1]}}}, "fastest_reaction_by_r²SCAN+rVV10_at_250_C": {"equation": "aniline → C₆H₇N(H)*, with what it took from the face in brackets", "doubts": ["Some of these results are doubtful; see the notes after them."], "sort": "a reaction in which the face's O–H bond parts", "bader_charge_of_the_gas's_atoms_at_its_end_e": 0.34, "reaction_energy_eV": {"r²SCAN+rVV10": -1.18, "rev-vdW-DF2": -1.12, "optB88-vdW": -1.27, "HSE06-D3(BJ)": -1.12, "ωB97M-V": -0.95, "spread": "0.32 eV (27%)"}, "vibrations": "calculated", "notes_on_the_results": {"doubts": ["No barrier was found on the path to its product. By r²SCAN+rVV10 at 250 °C its product mostly falls back, so its rate rests on the assumed further step, and would be higher if that is quicker."]}}, "other_reactions": [{"equation": "aniline → NHPh* + H*, by N–H scission", "doubts": ["Some of these results are doubtful; see the notes after them."], "r²SCAN+rVV10": {"reaction_energy_eV": -0.55}, "notes_on_the_results": {"doubts": ["At 250 °C its product mostly falls back.", "The total spin changes on its way, and that crossing wasn't calculated."]}}, {"equation": "OH* + aniline → NHPh* + H₂O"}], "notes_on_the_results": {"doubts": ["In r²SCAN+rVV10 both the bound molecule and the face have gained spin, so an electron has probably moved between them, and the binding includes that.", "The bound molecule is an ion, with a Bader charge of +0.9 e and no bond to the face.", "D3's coefficients for Mo switch near these structures, by a step of about 0.18 eV for each such atom, so HSE06-D3(BJ)'s values are less sure."]}}, "SiO₂": {"cell": "1.45 nm², 101 atoms before the gas, 1×1 k-points and 540 eV", "whole_molecule": {"held_by": "1 hydrogen bond between its N and the face's H", "shortest_distances_Å": {"its N to the face's H": 1.73}, "bader_charge_of_the_bound_molecule_e": 0.11, "binding_energy_eV": {"r²SCAN+rVV10": -1.13, "rev-vdW-DF2": -1.03, "optB88-vdW": -1.3, "HSE06-D3(BJ)": -1.16, "ωB97M-V": -1.17, "spread": "0.27 eV (24%)"}, "vibrations": "calculated", "desorption": {"log10_prefactor_per_second_at_250_C": 17.4, "log10_rate_constant_per_second": {"r²SCAN+rVV10": [5.1, 7.5, 9.0], "rev-vdW-DF2": [6.3, 8.5, 9.9], "optB88-vdW": [3.1, 5.8, 7.7], "HSE06-D3(BJ)": [4.7, 7.2, 8.8], "ωB97M-V": [4.7, 7.1, 8.7], "spread": [3.2, 2.7, 2.2]}}}, "fastest_reaction_by_r²SCAN+rVV10_at_250_C": {"equation": "OH* + aniline → NHPh* + H₂O", "doubts": ["Some of these results are doubtful; see the notes after them."], "sort": "condensation of its N–H with the face's O–H group", "lengths_at_its_top_Å": {"N–H, parting": 1.34, "O–H, parting": 1.34, "Si–N, forming": 1.85, "H–O, forming": 1.18}, "desorption_barrier_of_the_by_product_eV": {"r²SCAN+rVV10": 0.5, "rev-vdW-DF2": 0.38, "optB88-vdW": 0.46, "HSE06-D3(BJ)": 0.39, "ωB97M-V": 0.47, "spread": "0.12 eV (24%)"}, "vibrations": "calculated", "log10_prefactor_per_second_at_250_C": 11.8, "notes_on_the_results": {"doubts": ["An approximate top stands in for its transition state, so its rate is rough.", "Its top is a saddle that a separate search of ours found, and wasn't converged again here."]}}, "other_reactions": [{"equation": "aniline → NHPh* + H*, by N–H scission, opening one of the face's Si–O bonds", "r²SCAN+rVV10": {"reaction_energy_eV": -0.46}, "notes_on_the_results": {"doubts": ["At 250 °C its product mostly falls back."]}}]}}, "inhibitor_layers": {"oxidised Mo": {"form": "a layer of C₆H₆N from aniline, held by N–Mo bonds, in place of some of the face's OH (aniline + OH* → C₆H₆N* + H₂O)", "doubts": ["Some of these results are doubtful; see the notes after them."], "molecules_in_the_cell": 4, "molecules_per_nm2": 2.7, "height_Å": 3.8, "bonds_to_the_face": {"N–Mo": {"for_each_molecule": 1.2, "mean_Å": 2.06}}, "hydrogen_bonds": {"its N–H to the face's O": {"for_each_molecule": 0.5, "mean_Å": 2.07}}, "share_of_the_face_hidden_from_above": 0.7, "widest_opening_from_above_Å": 3.8, "widest_opening_with_one_missing_Å": 5.6, "face's_protons_left_in_the_cell": {"O–H": 2}, "energy_of_adding_the_first_eV": {"r²SCAN+rVV10": -0.11, "rev-vdW-DF2": -0.1, "optB88-vdW": -0.19, "HSE06-D3(BJ)": -0.26, "spread": "0.16 eV (145%)"}, "loss_by_heat": {"equation": "C₆H₆N* + H* → aniline", "doubts": ["The step C₆H₆N* + H* → aniline uses up a cell's 2 remaining acidic H, so by itself it can take at most 2 of its 4 molecules, and only thins the layer.", "Some of these results are doubtful; see the notes after them."], "reaction_energy_with_the_by_product_in_the_gas_eV": {"r²SCAN+rVV10": 0.67, "rev-vdW-DF2": 0.75, "optB88-vdW": 0.93, "HSE06-D3(BJ)": 0.5, "spread": "0.43 eV (64%)"}, "vibrations": "calculated and estimated", "log10_rate_per_molecule_per_second": {"r²SCAN+rVV10": [5.3, 6.9, 8.0], "rev-vdW-DF2": [6.4, 7.8, 8.7], "optB88-vdW": [5.7, 7.2, 8.2], "HSE06-D3(BJ)": [2.5, 4.6, 6.0], "spread": [3.9, 3.2, 2.7]}, "notes_on_the_results": {"doubts": ["A constrained structure stands in for its transition state, so its rate is rough.", "D3's coefficients for Mo switch near these structures, by a step of about 0.18 eV for each such atom, so HSE06-D3(BJ)'s values are less sure."]}}, "loss_by_H₂O": {"equation": "C₆H₆N* + H₂O → aniline + OH*", "doubts": ["An estimate of a top's vibrations is raised by 0.18 eV at 500 K, which is the median excess of the calculated ones in like losses.", "Some of these results are doubtful; see the notes after them."], "reaction_energy_with_the_by_product_in_the_gas_eV": {"r²SCAN+rVV10": 0.12, "rev-vdW-DF2": 0.16, "optB88-vdW": 0.35, "HSE06-D3(BJ)": 0.27, "spread": "0.23 eV (192%)"}, "vibrations": "calculated and estimated", "log10_rate_per_molecule_per_second": {"r²SCAN+rVV10": [0.0, 0.4, 0.8], "rev-vdW-DF2": [-0.4, 0.1, 0.5], "optB88-vdW": [-0.4, 0.1, 0.5], "HSE06-D3(BJ)": [-4.9, -3.5, -2.6], "spread": [4.9, 3.9, 3.4]}, "notes_on_the_results": {"doubts": ["A constrained structure stands in for its transition state, so its rate is rough.", "D3's coefficients for Mo switch near these structures, by a step of about 0.18 eV for each such atom, so HSE06-D3(BJ)'s values are less sure."]}}, "notes_on_the_results": {"doubts": ["By r²SCAN+rVV10 this form wouldn't be taken up in 100 s at 100 Pa and then stay for a second, between 100 and 300 °C, so the layer may not form.", "D3's coefficients for Mo switch near these structures, by a step of about 0.18 eV for each such atom, so HSE06-D3(BJ)'s values are less sure."]}}, "SiO₂": {"form": "a layer of C₆H₆N from aniline, held by N–Si bonds, in place of some of the face's OH (aniline + OH* → C₆H₆N* + H₂O)", "molecules_in_the_cell": 5, "molecules_per_nm2": 3.4, "height_Å": 3.9, "bonds_to_the_face": {"N–Si": {"mean_Å": 1.7}}, "hydrogen_bonds": {"the face's O–H to its N": {"for_each_molecule": 0.2, "mean_Å": 1.78}, "its N–H to the face's O": {"for_each_molecule": 0.2, "mean_Å": 2.17}}, "share_of_the_face_hidden_from_above": 0.81, "widest_opening_from_above_Å": 3.2, "widest_opening_with_one_missing_Å": 4.3, "energy_of_adding_the_first_eV": {"r²SCAN+rVV10": 0.11, "rev-vdW-DF2": 0.12, "optB88-vdW": -0.07, "HSE06-D3(BJ)": -0.05, "ωB97M-V": 0.0, "spread": "0.19 eV (173%)"}, "notes_on_the_results": {"doubts": ["By r²SCAN+rVV10 this form wouldn't be taken up in 100 s at 100 Pa and then stay for a second, between 100 and 300 °C, so the layer may not form.", "At 200 °C, with the inhibitor at 100 Pa and what it gives off at 0.1 Pa, this layer's free energy is about 0.4 eV a cell above that of a layer of 1 molecule, by r²SCAN+rVV10 and a lone molecule's thermal terms. So it would fill only with more of the inhibitor, or less of that gas."]}}}, "precursor_on_a_full_layer": {"oxidised Mo": {"note": "These take the layer as given, though r²SCAN+rVV10 doesn't show it to stay at 150 or 250 or 350 °C.", "doubts": ["Some of these results are doubtful; see the notes after them."], "not_searched": ["The clean face's reaction HfCl₄ → HfCl₃* + Cl* wasn't searched here."], "whole_molecule": {"held_by": "bonding of its Hf to the face's O", "shortest_distances_Å": {"its Hf to the face's O": 2.15}, "height_of_its_Hf_above_the_undisturbed_layer's_highest_heavy_atom_Å": -1.7, "bader_charge_of_the_bound_molecule_e": -0.08, "binding_energy_eV": {"r²SCAN+rVV10": -1.19, "rev-vdW-DF2": -1.03, "optB88-vdW": -1.3, "HSE06-D3(BJ)": -1.37, "spread": "0.34 eV (29%)"}, "vibrations": "estimated", "desorption": {"log10_prefactor_per_second_at_250_C": 17.8, "log10_rate_constant_per_second": {"r²SCAN+rVV10": [3.6, 6.3, 8.2], "rev-vdW-DF2": [5.5, 7.9, 9.5], "optB88-vdW": [2.4, 5.4, 7.3], "HSE06-D3(BJ)": [1.6, 4.7, 6.8], "spread": [3.9, 3.2, 2.7]}}}, "notes_on_the_results": {"doubts": ["D3's coefficients for Mo switch near these structures, by a step of about 0.18 eV for each such atom, so HSE06-D3(BJ)'s values are less sure."]}}, "SiO₂": "It wasn't calculated, since this layer isn't shown to stay at any of these temperatures, by any of the methods."}, "precursor_on_a_layer_with_one_molecule_missing": {"oxidised Mo": {"note": "These take the layer as given, though r²SCAN+rVV10 doesn't show it to stay at 150 or 250 or 350 °C.", "doubts": ["Some of these results are doubtful; see the notes after them."], "not_searched": ["The clean face's reaction HfCl₄ → HfCl₃* + Cl* wasn't searched here."], "whole_molecule": {"held_by": "bonding of its Hf to the face's O, bonding of its Cl to the face's Mo and hydrogen bonding of its Cl to the face's H", "shortest_distances_Å": {"its Cl to the face's Mo": 2.91, "its Hf to the face's O": 2.12}, "height_of_its_Hf_above_the_undisturbed_layer's_highest_heavy_atom_Å": -2.3, "bader_charge_of_the_bound_molecule_e": -0.05, "binding_energy_eV": {"r²SCAN+rVV10": -1.37, "rev-vdW-DF2": -1.14, "optB88-vdW": -1.4, "HSE06-D3(BJ)": -1.18, "spread": "0.26 eV (19%)"}, "vibrations": "estimated", "desorption": {"log10_prefactor_per_second_at_250_C": 17.8, "log10_rate_constant_per_second": {"r²SCAN+rVV10": [1.5, 4.6, 6.7], "rev-vdW-DF2": [4.2, 6.9, 8.6], "optB88-vdW": [1.1, 4.3, 6.5], "HSE06-D3(BJ)": [3.8, 6.5, 8.3], "spread": [3.1, 2.6, 2.1]}}}, "other_reactions": [{"equation": "[C₆H₆N]* + HfCl₄ → Cl* + [C₆H₆N]HfCl₃, where the inhibitor's group is in square brackets", "r²SCAN+rVV10": {"reaction_energy_with_the_by_product_in_the_gas_eV": 1.03}, "notes_on_the_results": {"doubts": ["It rises to its products, with no saddle.", "In DFT its products didn't keep the equation's bonds while they lay together on the surface, so only their energy apart is given."]}}], "notes_on_the_results": {"doubts": ["D3's coefficients for Mo switch near these structures, by a step of about 0.18 eV for each such atom, so HSE06-D3(BJ)'s values are less sure."]}}, "SiO₂": "It wasn't calculated, since this layer isn't shown to stay at any of these temperatures, by any of the methods."}, "comparison": {"about": "These are calculated steps on ideal slabs, and no forecast of whether or where a film grows, even where the methods agree. A rule that we built on such steps called 22 of 50 published cases of selective deposition rightly (44%), where always saying “no selectivity” gets 25. What follows comes from the same states as the rates above. The precursor's uptake is how often an empty site gains it for at least a second. Where the bound molecule stays that long, every collision is assumed to count, less any that a calculated saddle before that state turns back. Otherwise it's the collisions times the chance of its likeliest reaction that leaves its central atom there. It has a range where a product can fall back or carry that atom off, or where the whole molecule, if it ignored its neighbours, would fill most sites but leaves within a second, as the further step that uses that state up takes a second or no time. Where r²SCAN+rVV10 has a by-product leave within that second, its calculated exit is the further step, and gives no range. By our own criterion the inhibitor stays where a lone molecule takes the layer's form within 100 s at 100 Pa, and then can't return to the gas within a second. A form that loses an H to a metal, or an acidic one to a bare metallic nitride's N or a metal's adsorbed O (whose hop to the metal is assumed), stays instead unless it's over 0.2 eV uphill in free energy, with that H adsorbed or gone as H₂ at 0.1 Pa, and always where we lack the H's energy. The layer is then taken to be complete, unless heat removes one of its molecules, or takes one over the top of a scission on a metal (other than a β hydrogen's), within a second, which may only thin it, and the precursor then has no rate. Nor has it where a form that wouldn't last crosses such a top, or loses one of two fragments other than H, sooner than it returns to the gas. Otherwise, where no form stays the surface is taken to be clean, though a few molecules may still break there, and where only another form does, whose layer wasn't calculated, the precursor has no rate. A layer is full by our own cut-off on what a further molecule gains, and a missing molecule's site is as it was before the inhibitor came. Further bonds, cross-links and reactions of a molecule's leftover ligands are left out, and only a few sorts of loss were searched. A form that has given off a by-product is assumed not to return, though on a hydroxylated oxide it might, by taking a neighbouring OH's proton.", "the_inhibitor's_fate": {"oxidised Mo": {"r²SCAN+rVV10": ["reacts too slowly to stay", "reacts too slowly to stay", "reacts too slowly to stay"], "rev-vdW-DF2": ["reacts too slowly to stay", "reacts too slowly to stay", "reacts too slowly to stay"], "optB88-vdW": ["reacts too slowly to stay", "reacts too slowly to stay", "is thinned by heat"], "HSE06-D3(BJ)": ["reacts too slowly to stay", "reacts too slowly to stay", "reacts too slowly to stay"]}, "SiO₂": {"r²SCAN+rVV10": ["reacts too slowly to stay", "reacts too slowly to stay", "reacts too slowly to stay"], "rev-vdW-DF2": ["reacts too slowly to stay", "reacts too slowly to stay", "reacts too slowly to stay"], "optB88-vdW": ["reacts too slowly to stay", "reacts too slowly to stay", "reacts too slowly to stay"], "HSE06-D3(BJ)": ["reacts too slowly to stay", "reacts too slowly to stay", "reacts too slowly to stay"], "ωB97M-V": ["reacts too slowly to stay", "reacts too slowly to stay", "reacts too slowly to stay"]}}, "log10_of_the_precursor's_uptake_on_oxidised Mo_over_that_on_SiO₂": {"without the inhibitor": {"r²SCAN+rVV10": [0.0, -0.1, -0.2], "rev-vdW-DF2": [-0.1, 0.0, 0.2], "optB88-vdW": [0.0, 0.0, -0.1], "HSE06-D3(BJ)": [-0.2, -0.4, -0.7], "ωB97M-V": [-0.2, -0.6, -1.1], "spread": [0.2, 0.6, 1.3]}}, "at_250_C": {"the inhibitor": "By r²SCAN+rVV10, on oxidised Mo the inhibitor reacts too slowly to stay, and on SiO₂ it reacts too slowly to stay. On oxidised Mo the inhibitor would react in about 10^3.0 s, so a longer dose or a slightly lower barrier would leave some of it. On SiO₂ the inhibitor would react in about 10^4.9 s, so a longer dose or a slightly lower barrier would leave some of it. On SiO₂ the inhibitor's own barrier is rough, as its top is no saddle.", "without the inhibitor": "By r²SCAN+rVV10, on oxidised Mo the precursor is taken up by reacting (O–H* + HfCl₄ → O–HfCl₃* + HCl), at about 10^4 s⁻¹. On SiO₂ the precursor is taken up by reacting (O–H* + HfCl₄ → O–HfCl₃* + HCl), at about 10^4 s⁻¹. Its calculated uptake is within tenfold on the two by all 5 methods. It's over 1 s⁻¹ on both by all 5 methods."}}, "run_times": {"about": "Measured hours of all the calculations that this pair draws on, most of which other records share. A card is a GPU.", "programs": ["dft", "dft", "PET-MAD-S 1.6.0", "simple-dftd3 1.7"], "r²SCAN+rVV10": {"core_hours": 1112.66}, "rev-vdW-DF2": {"core_hours": 34.53}, "optB88-vdW": {"core_hours": 41.13}, "HSE06-D3(BJ)": {"core_hours": 137.94, "card_hours": 0.27}, "ωB97M-V": {"core_hours": 25.78, "card_hours": 0.33}, "searches, and other runs": {"core_hours": 397.62, "card_hours": 0.36}}}